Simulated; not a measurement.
{"formula": "BaSc2Te4", "space_group": "Cmcm", "property": "Bader charges", "method": {"name": "r²SCAN+rVV10, with Bader's analysis of the density", "program": "our DFT code", "known_error": "In our tests on over 100 crystals, our DFT code's and VASP's mean charges of an element differed by 0.01 e in the median, and by about 0.3 e at most, in perchlorates, where our DFT code's match a calculation with all the electrons."}, "notes": ["Sites are numbered by element in the order of the structure's list, and are given only where an element's atoms differ by 0.05 e or more.", "A Bader charge is not an oxidation state: in a salt it's usually smaller, and in an alloy it also counts how the atoms share the space.", "Our own script averages the atoms' charges, and gives any maximum of the density on a bond between two like atoms of a non-metal or metalloid to those atoms.", "The values leave out spin–orbit coupling.", "The remaining notes are on the crystal's structure and ground state.", "With spin–orbit coupling a gap in r²SCAN+rVV10 is usually too narrow, so it needn't be nearer the real one than the gap without."], "caution": "The crystal's structure or ground state is in some doubt; see the notes after the results.", "values": {"mean_charges_e": {"Ba": 1.39, "Sc": 1.7, "Te": -1.2}, "charges_of_unlike_sites_e": {"Te1": -1.26, "Te2": -1.18, "Te3": -1.18}, "mean_basin_volumes_Å3": {"Ba": 27.6, "Sc": 12.1, "Te": 42.9}}, "structure": {"cell": {"a": 4.333, "b": 14.026, "c": 14.698}, "sites": [["Ba", "4c", 0, 0.1108, 0.25], ["Sc", "8f", 0, 0.3659, 0.0654], ["Te", "4a", 0, 0, 0], ["Te", "4c", 0, 0.4253, 0.25], ["Te", "8f", 0, 0.2668, 0.6083]], "relaxed_in": "r²SCAN+rVV10", "starting_structure": "a calculated one from the Alexandria database"}, "ground_state": {"method": "r²SCAN+rVV10", "program": "our DFT code", "energy_above_hull_meV_per_atom": 44, "magnetic_order": "none"}, "notes_on_the_results": {"notes": ["The remaining notes are on the crystal's structure and ground state.", "The crystal lies 44 meV per atom above another structure of this formula, one from the Materials Project in space group Pnma.", "In r²SCAN+rVV10, a gap as narrow as this crystal's is often half the real one, or less."]}, "run_times": {"this_property": ["Our DFT code, r²SCAN+rVV10 single point with Bader charges (14 atoms, 96 k-points): 52 s on 4 vCPUs (AMD EPYC)."]}}